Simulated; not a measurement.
{"formula": "LaPd6Al12", "space_group": "R-3m", "property": "optical response and colour of a metal", "method": {"name": "r²SCAN", "program": "dft", "known_error": "In our tests on 21 metals, its reflectance near 633 nm missed the measured one by 4 percentage points in the median, but by 19 to 28 in copper, TiN and AuAl₂, and in an earlier test by 38 in VN."}, "notes": ["The spectrum is that of independent particles, without local fields or spin–orbit coupling. The free electrons' damping isn't calculated, but taken as 0.1 eV. The transitions between bands are smeared by 0.1 eV, and their lifetimes, which would smooth peaks and dips, are left out.", "A reflectance is a flat surface's at normal incidence, and the colour is that of its mirror reflection in daylight. They and ε are means over polarisations. The film is free-standing and has that mean ε, and the sunlight is AM1.5G. The sphere is far smaller than the wavelength, and a value for a range is a mean over photon energy. The dip is the lowest clear local minimum from 390 to 750 nm, and its place is only rough.", "r²SCAN misplaces the f levels of La, so the transitions from or to them are unreliable.", "The lowest plasmon is taken as the first energy at which ε₁ rises through zero with an ε₂ under 2, or under 5 if that zero is sharp. The strongest peak of energy loss can lie far higher. Over 8 eV ε₁ often grazes zero, so the plasmon can be many eV wide, and another zero could have counted. Its energy hasn't been tested against measurement."], "values": {"unscreened_plasma_energy_of_free_electrons_eV": 2.88, "least_unscreened_plasma_energy_over_polarisations_eV": 2.81, "polarisation_of_plasmon_and_onset": "none, as they are those of the mean ε", "lowest_plasmon_eV": 16.08, "interband_onset_eV": null, "reflectance_percent": {"450 nm": 60, "550 nm": 59, "633 nm": 57, "650 nm": 56}, "permittivity_at_633_nm": {"ε1": 3.1, "ε2": 28}, "dip_in_reflectance": {"wavelength_nm": 670, "reflectance_percent": 56}, "interband_ε2": {"0.5 eV": 69, "0.75 eV": 53, "1 eV": 36, "1.25 eV": 32, "1.5 eV": 30, "2 eV": 27, "3 eV": 17, "5 eV": 6.3}, "colour_CIELAB": {"L*": 81, "a*": -1, "b*": -1, "C*": 1}, "sunlight_absorbed_by_an_opaque_piece_percent": 40, "daylight_through_a_10_nm_film_percent": 16, "width_of_hyperbolic_range_eV": 0.0, "absorption_of_a_small_sphere_in_water_um2_per_um3": {"400 to 700 nm": 12, "700 to 1350 nm": 4.4}, "mean_interband_ε2_from_800_to_2500_nm": 42}, "structure": {"cell": {"a": 11.318, "c": 8.746}, "sites": [["La", "3a", 0, 0, 0], ["Pd", "18h", 0.143, 0.857, 0.5786], ["Al", "18g", 0.3846, 0, 0.5], ["Al", "18h", 0.0849, 0.9151, 0.3211]], "relaxed_in": "r²SCAN", "starting_structure": "a calculated one from the Alexandria database"}, "ground_state": {"method": "r²SCAN", "program": "dft", "energy_above_hull_meV_per_atom": 99, "magnetic_order": "none"}, "notes_on_the_results": {"notes": ["The free electrons' plasma energy is 2.88 eV (2.8 across c and 3.0 along c). The mean ε₁ first rises through zero at 0.45 eV, but with an ε₂ of 78 that is too damped to count as a plasmon. The lowest zero that is sharp, or has little loss, is the plasmon at 16.08 eV.", "The mean ε₂ of the transitions between bands is already over 1 at 0.3 eV, the lowest energy that is looked at, so no onset is given. A clear window, in which it stays under 1 just above the plasmon, is looked for only where the plasmon lies under 5 eV.", "At 633 nm, depending on the polarisation, it reflects 58% across c and 54% along c, a contrast of 5 points by the unrounded values.", "The absorption of a small sphere of it in water has no strong, clear peak between 0.5 and 5 eV, but rises to 85 μm² per μm³ by 5 eV. The sphere's plasmon needs ε₁ near −3.5 and a small ε₂.", "From 0.87 eV to 1.80 eV, ε₁ is negative for one polarisation and positive for another, and that is the widest of several such stretches. But to count as hyperbolic it has to be larger in size than ε₂ in both, and no such range is 0.05 eV wide. Within that stretch it comes nearest at 1.24 eV, where ε is 8.5 + 32i across c and −9.2 + 35i along c."]}, "run_times": {"this_property": ["r²SCAN single point with independent-particle optics (19 atoms, 6×6×6 k-mesh, 216 bands, k·p interpolation between the k-points): 47 s on 16 vCPUs (AMD EPYC)."]}}